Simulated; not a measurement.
{"formula": "BaPo", "space_group": "Fm-3m", "property": "orbital make-up of the electronic states", "method": {"name": "r²SCAN+rVV10, with Löwdin's projections of the states", "program": "our DFT code", "known_error": "In our tests on 61 crystals, our DFT code and VASP agreed within 0.05 eV on a centre and 1 point on a share nine times in ten, but another choice of orbitals often changes a share by 10 to 60% of itself, and typically moves a centre by 0.1 eV, or by 0.3 for an early metal's d and 0.7 for a metal's p."}, "notes": ["Our DFT code projects the states on free atoms' orbitals, made orthogonal by Löwdin's method, and our own script averages over energy, so counts and shares are approximate.", "A shell's centre is the mean energy of the middle 80% of its filled states, over all its element's atoms, and its marks are the means around their 10% and 90% points. Its count includes its share of the bonds, so a formally empty shell has one too.", "Energies are from the valence-band top, and states are counted down to −17 eV. A shell may have gaps between its marks, so its centre is a mean and needn't be a level. Weight in a distant band can pull a mark far out, and the centre too.", "The shares of the highest filled and the lowest empty state are means over any states that are degenerate with them. Those within 0.3 eV can differ, since a flatter band nearby can outweigh that state.", "The rest of the states lies in shells that aren't named, such as most elements' outer s, or in no orbital, as between the atoms. Most metals' empty p shells aren't projected on, so their neighbours' counts and shares take in part of that weight.", "The empty d shell of Ba is projected on for the shares, and not for the counts.", "The d shell of Ba is wide enough to take in part of the neighbours' states, so its weight in the filled states can be too high.", "These states are calculated without spin–orbit coupling, which would split Ba 5p and Po 6p.", "The remaining notes are on the crystal's structure and ground state.", "Nearly all the compounds of Po from which the hull is built are copies of like elements' compounds, so a missing competing phase is likelier than usual.", "Without spin–orbit coupling, the gap in r²SCAN+rVV10 of a compound of Pb, Bi or Po can be far wider than the real one, as it is in PbTe and Bi₂Te₃.", "With spin–orbit coupling a gap in r²SCAN+rVV10 is usually too narrow, so it needn't be nearer the real one than the gap without."], "values": {"filled_shells": {"Ba 5p": {"electrons_per_atom": 6.0, "centre_eV": -12.9, "lower_mark_eV": -13.2, "upper_mark_eV": -12.3}, "Po 6p": {"electrons_per_atom": 5.4, "centre_eV": -1.04, "lower_mark_eV": -1.8, "upper_mark_eV": -0.5}}, "shares_within_0.3_eV_of_the_valence_band_top_percent": {"Po 6p": 90, "Ba 5d": 7, "the rest": 2}, "shares_within_0.3_eV_of_the_conduction_band_bottom_percent": {"Ba 5d": 95, "Po 6p": 3, "the rest": 3}, "shares_of_the_highest_filled_state_percent": {"Po 6p": 98, "the rest": 2}, "shares_of_the_lowest_empty_state_percent": {"Ba 5d": 98, "the rest": 2}}, "structure": {"cell": {"a": 7.148}, "sites": [["Ba", "4a", 0, 0, 0], ["Po", "4b", 0.5, 0.5, 0.5]], "relaxed_in": "r²SCAN+rVV10", "starting_structure": "a calculated one from the Materials Cloud three-dimensional crystals database, as copied in the data set Massive Atomic Diversity"}, "ground_state": {"method": "r²SCAN+rVV10", "program": "our DFT code", "energy_above_hull_meV_per_atom": 0, "magnetic_order": "none"}, "notes_on_the_results": {"notes": ["The highest energy at which Ba 5p holds most of the states is −12.76 eV, and the next band begins 1.05 eV above that."]}, "run_times": {"this_property": ["Our DFT code, r²SCAN+rVV10 single point with density of states, 2 runs (2 atoms, 6×6×6 k-mesh, 14×14×14 k-mesh for the density of states): 7 to 8 s each on 4 vCPUs (AMD EPYC).", "Of these, the runs added for the analysis of the shells (methods run: r²SCAN+rVV10) used 32 vCPU-seconds.", "Of these, the runs added for the analysis of the band edges (methods run: r²SCAN+rVV10) used 28 vCPU-seconds.", "A calculation may also rest on runs that weren't added for it."]}}